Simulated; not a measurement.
{"formula": "NaCrSi2O6", "space_group": "C2/c", "property": "the elastic constants, and the bulk, shear and Young's moduli", "method": {"name": "small strains, starting from the crystal as relaxed in PBEsol", "program": "our DFT code", "run_in": "PBEsol", "as_run": ["Our DFT code strained the relaxed crystal, in PBEsol."], "in_general": "The cell is strained slightly along each independent direction, its atoms are relaxed, and the elastic constants are read from the stresses, in the ground state's own method and magnetic order. The moduli are Hill's means for a dense polycrystal at 0 K. They say how a perfect crystal gives at first, and nothing of when it yields or breaks. Our DFT code, VASP or ABINIT gives the forces and stresses, and our own scripts fit the constants to them. Outside our DFT code they also relax the atoms, and they correct VASP's stress for its cutoff."}, "notes": ["Our DFT code strained the relaxed crystal, in PBEsol."], "values": {"bulk_modulus_in_GPa": 123, "shear_modulus_in_GPa": 72, "Young's_modulus_in_GPa": 180}, "structure": {"cell": {"a": 9.607, "b": 8.685, "c": 5.269, "beta": 107.56}, "sites": [["Na", "4e", 0, 0.2003, 0.25], ["Cr", "4e", 0, 0.5906, 0.25], ["Si", "8f", 0.2077, 0.0928, 0.7693], ["O", "8f", 0.113, 0.4196, 0.136], ["O", "8f", 0.1392, 0.2614, 0.6973], ["O", "8f", 0.1459, 0.0096, 0.9935]], "relaxed_in": "PBEsol", "starting_structure": "a measured one from the Crystallography Open Database"}, "notes_on_the_results": {"notes": ["Elastic constants in GPa (atoms relaxed under strains of about 1%, x along a and y in the plane of a and b): C₁₁ = 218, C₁₂ = 91.6, C₁₃ = 60.0, C₂₂ = 208, C₂₃ = 62.1, C₃₃ = 272, C₄₄ = 64.9, C₅₅ = 51.1, C₆₆ = 96.1, C₁₅ = 14.5, C₂₅ = 10.3, C₃₅ = 14.2, C₄₆ = −2.9.", "A polycrystal, by Hill's mean: bulk modulus 123 GPa, shear modulus 71.9 GPa, Young's modulus 180 GPa, Poisson's ratio 0.26."]}, "run_times": {"this_calculation": ["Our DFT code, PBEsol relaxation in a fixed cell for the elastic constants, 9 runs (20 atoms, 90 k-points, spin-polarised): from 34 s to 55 s (both of those: 5 steps) on 16 vCPUs, summing to 6.2 min."]}}